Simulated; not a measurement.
{"film": "Ni2Al3", "face": "Ni₂Al₃(10-11)", "precursor": "Ni(iPr-dad)2", "co_reactants": ["Al(CH3)3"], "abbreviations": {"iPr-dad": "1,4-diisopropyl-1,4-diazabutadiene, C8H16N2"}, "about": "A calculated cycle of thermal atomic layer deposition (ALD), in growth on one face of the film itself, so it says nothing of nucleation on another material. Its values are calculated, and use a measurement only where they say so. The precursor and the process may never have been tried, and volatility wasn't calculated. * marks an adsorbed species, (g) a gas and (s) a solid. Formulas show which atoms are joined, and no multiple bonds.", "caveat": "In rev-vdW-DF2's tests of this slab with Cl, CO and an adatom, a finer k-mesh than the energies' moved an energy of adsorption by up to 0.01 eV (0.9%), a wider cell (where the site was the same) by 0.01 eV (0.9%), and more held layers by 0.04 eV (2.9%), where the percentages are of those energies' mean size.", "series": ["Thermal ALD on Ni₂Al₃(10-11) with Al(CH3)3, in which the metal's precursor changes", "Thermal ALD on Ni₂Al₃(10-11) from Ni(iPr-dad)2, in which the co-reactant changes", "Thermal ALD from Ni(iPr-dad)2 and Al(CH3)3, in which the film or its face changes"], "conditions": "Ni(iPr-dad)2 at 10 Pa for 2 s, then Al(CH3)3 at 100 Pa for 10 s, each followed by 5 s in vacuum. Single Al(CH3)3 units are in equilibrium with larger molecules, which are taken to land as such units with no barrier.", "method": {"slab": "The slab was cut from the crystal at rev-vdW-DF2's lattice (a = 4.023, c = 4.895 Å), and is 8.5 Å thick, with its lowest 56% of atoms held and Al outermost. In rev-vdW-DF2 it had the lowest surface energy of 27 endings of 9 low-index faces that aren't polar, each in its smallest cell, at chemical potentials midway between those of the film's equilibria with its two neighbouring solids.", "dft": "Plane-wave PAW DFT in our DFT code. Each adsorbed fragment and each step was calculated alone on a slab about 11 to 14 Å wide. Learned potentials proposed poses and paths, and rev-vdW-DF2 gave the structures and the adsorbates' harmonic vibrations. r²SCAN+rVV10, optB88-vdW and RPBE are single points on those. optB88-vdW is close kin to rev-vdW-DF2, so their agreement shows little. RPBE has no dispersion, and can leave a molecule unbound on those structures, which acts as a false barrier to its landing, so its kinetics means little for bulky precursors.", "network": "The steps were listed by rule: the loss of each ligand, the scissions of small fragments, chosen transfers of H and of ligands, and the ways to volatile products. A step outside that list may be faster. A metal complex or silane that any of our cycles doses is taken only in the pose in which it lands, even where a step makes it on the face. Some have a form that is lower by 0.2 to about 2 eV, so such a step can be far too slow. A larger ligand breaks down only by the one or two routes that a rough search with the learned potential PET-MAD found easiest, and takes H in one order. That choice matters: for one Ru precursor, adding other cycles' carbon fragments cut the growth 7 to 600 times, and the precursor's own deposition thousands of times. The co-reactant by itself runs on all this cycle's steps, which depend on the precursor's ligands, so its own deposit, and whether growth counts as self-limited, can differ greatly between cycles on one face.", "rates": "Harmonic transition-state theory, on the adsorbates' own modes less a saddle's lowest, with those under 50 cm⁻¹ raised to that, and ideal gases with their full entropy. There's no tunnelling, and equivalent paths count once. Diffusion and a molecule's landing in its adsorbed state are assumed to have no barrier. An atom joins or leaves a solid, with no barrier, as a bare adatom. On a flat face a lone one usually lies well above the solid, so the last ligand may leave more easily at a real step or island. A metal atom can also do so with one of the face's O, as at a kink, and in a further run with one halogen. Either can give etching, which may or may not be real. Where DFT's layers of a compound film's own elements, or of Al or Zn, gather into islands, atoms also pass straight between those and the solids, which can speed etching as well as growth, though a step's values are a lone adatom's. Other atoms first have to leave theirs.", "simulation": "Our own mean-field rate equations, with 15 sites a nm² and nothing fitted to measurements, ran from the clean face for up to 100 cycles. Residues can go on building up for thousands, so even a growth that isn't marked as still changing may later fall, or stop. By-products never return, one with a metal, Si or B but no C or H leaves no faster than its vapour pressure in that functional allows (where it isn't also a reactant, and the calculated solids and 100 Pa of O2 can make it up; RPBE's is often many powers of ten above the others', and can give false etching), and the face keeps its structure. In a cycle, residues stay on top and block the face, and a solid that their chemical potentials favour is only noted. The precursor was also run by itself, on the steps that all its cycles on this face share, and once more with its metal's carbides, nitrides, oxides and phosphides free to grow and one atomic layer of the film within reach. Any carbon of its own can also become graphite, with no barrier, in a third such run, and in no other. In those three its own O, and its N except on a nitride, are crowded as its other fragments are. No other solid has a surface of its own, so the model can miss the growth of an oxide that ends a real window. The cycles ended sooner only where they repeated exactly, or were very slow to integrate. Any others are marked as still changing if their deposit varied by over 5% plus 0.005 atoms a nm² in the last 30, unless they swing. A swing's mean can depend on the time steps. The metal and each calculated compound of the film's two elements can grow, with no barrier to nucleation or to mixing, though a bare metal atom reaches a compound only through its pure solid, and one atomic layer of the earlier film can react in each cycle, or in the whole of a reactant's run by itself. Many windows rest on that depth. Bare foreign adatoms that are under 1e-20 a site name no solid, unless the face also holds islands of them, or bare carbon chains.", "crowding": "A fragment's binding weakens as in DFT's layers of it, or of one with the same two or more atoms other than H, and steeply beyond the densest, which a small cell can make too sharp for a large ligand. Any other, and NH3, is raised by the layer's spreading pressure times its van der Waals footprint, and if it's volatile by at most its binding. Any attraction in DFT's layers is left out, unless single atoms gather into islands. A gas with a calculated vapour pressure counts as volatile above 1e-4 Pa, a sharp switch that can itself start or stop the growth. Only this cycle's own layers lend their curves, so another cycle on this face may crowd the same fragment differently. A molecule that may lie on top of the layer takes almost no room, so one that evaporates slowly can pile up past a layer. A metal complex's saddle is raised as its reactants are, and any other by the mean of its two sides. There are no hydrogen bonds between unlike species, so NH3 and H2O are hindered too much. In 5678 of our rev-vdW-DF2 calculations of a fragment or a saddle in a layer of another, made after this rule was chosen, the mean rise was 0.52 eV, and 0.80 eV by this rule, whose mean error was 0.50 eV (77% of the rises' mean size). 40% of those layers were of O, CO, Cl or F, and 75% on pure metals. A full layer can jam, since a step's products need their whole size in it, which can give a false lack of growth. Growth can be very sensitive to those sizes: making one residue 7% smaller cut one cycle's a hundredfold, and giving fragments that differ only in H their own sizes, in place of one, moved some onsets by over 200 K, in several functionals alike. The model also assumes that H crowds only H, that bare metal atoms crowd only each other, that a co-reactant's own O, N, halogen, Si, B, Al or Zn species crowd only each other (but for O beside a halide or oxide precursor), and that all the rest crowd each other. In DFT's layers those groups do crowd each other. The assumption stands in for a real layer's defects and for reactions on top of it, so the groups' amounts can add up to more than a real face holds. One further run has a single group. Where a layer was calculated in two cells, and its lone fragment binds more strongly in the wider one than in the narrower, that gain is left out, as is any smaller repulsion."}, "checks_against_measurements": ["This model missed our pass mark against published processes (70% of each outcome right, and temperatures within 50 K, better than guessing their median and 75% in order). So did an earlier version, whose cases guided its changes. It ran at its own doses, on flat faces, and is fitted to no case, but wasn't built blind to any. Growth counted, self-limited or not, at any temperature that the paper tried, unless one foreign solid stayed favoured. The figures are rev-vdW-DF2's. Its new cases are too few for a pass. Of 6 processes that grew the metal, it grew it in 3, but all of those are just old cases with one more dose. In 6 that grew an oxide or a nitride, it grew no metal, but nothing else either. For 7 precursors, its temperatures of decomposition were a mean 219 K from the published ones (42% of the absolute temperature; +162 K with its sign), or 120 K (23%; +40 K) if their carbon can become graphite, against 85 K for guessing their median. Many of the published ones are only upper bounds, and one is disputed. On the old cases, which are no test of the changes, it grew the metal in 19 of the 24 that did (RPBE in 4, and rev-vdW-DF2 in 2 if every adsorbate crowds every other), and wrongly in 3 of the 11 that didn't. It was off by 78 K (16%; +58 K) in 18 lowest reported temperatures of growth, against 47 K for guessing, and by 267 K (50%; +255 K) in 8 of decomposition, or 126 K (24%; +37 K) with graphite, against 86 K. Temperatures outside 50 to 650 °C count as those ends, and without graphite 9 of the 15 precursors didn't decompose below 650 °C. Most of the processes that grew the metal burn the ligands of Ru, Rh or Ir, and none confirms the model's growth from a chloride, or of a silicide or an aluminide.", "The model also missed our pass mark on published processes for Co, Cu, Ni, Pt, W and four nitrides, with no silicide or aluminide among them. They were listed beforehand, but the model was then changed after runs on closely related cycles, and a few weren't calculated. In rev-vdW-DF2 it grew the metal in 13 of 15 that did (7 if every adsorbate crowds every other, and 4 in RPBE), though two of those were only a Cu precursor's own decomposition. The count stayed at 13 until more of nitrogen's steps were added, which made it 14, but that came after these results had been seen, so the gain is no test. It grew the metal in just 2 of 12 more that had been set aside as poorer tests. It grew a conducting nitride in 2 of 10 that did, and only from 450 °C. Of 28 that gave an oxide, another nitride or nothing, it wrongly grew the conductor in 11 (4 with that crowding), and nothing in 14. With O₂ or O₃ as the only co-reactant, all 12 processes of Co, Cu, Ni and W really gave oxides, but it gave the metal in 7. It was off by a mean 122 K (23% of the absolute temperature; +89 K with its sign) in 11 lowest reported temperatures of growth, most of all on the nitrides, against 79 K for guessing their median. In 11 temperatures of decomposition, many only bounds and none on Cu or Ni, it was off by 264 K (51%; +264 K), or 135 K (26%; +84 K) with graphite, against 66 K. Those figures count as 650 °C the 2 that didn't grow below that, and the 7 that didn't decompose (1 with graphite).", "Against the tabulated enthalpies of 26 whole reactions of 12 precursors (halides, carbonyls and RuO₄), for each molecule of precursor, the mean absolute error was 1.57 eV (47% of the mean size) in rev-vdW-DF2, 1.59 (47%) in r²SCAN+rVV10, 1.94 (57%) in optB88-vdW and 1.76 (52%) in RPBE. Every one was too far uphill in every method, so the methods' spread doesn't show this error. VASP repeated three of them in all but RPBE, and was a further 0.05 to 0.36 eV uphill (2% to 13% of the error). In rev-vdW-DF2, 93 differences between them of over 0.3 eV (5.1 on average) were 15% off, and 95% had the right sign. So rev-vdW-DF2 missed our pass mark (0.5 eV and 15%). For 3 that burn two precursors' ligands, the mean absolute error was 5.53 eV (8.9% of the mean size) in rev-vdW-DF2, 4.46 (7.1%) in r²SCAN+rVV10, 5.67 (9.1%) in optB88-vdW and 4.88 (7.8%) in RPBE. So rev-vdW-DF2 missed our pass mark (the same).", "Against 15 barriers of small molecules on Ru, Rh, Ir and NiAl, derived from measurements (three are those of functionals that match molecular beams, one of them RPBE), the mean absolute error was 0.41 eV (46% of the mean size) in rev-vdW-DF2, 0.50 (55%) in r²SCAN+rVV10, 0.35 (39%) in optB88-vdW and 0.16 (18%) in RPBE. On average rev-vdW-DF2 put the 7 from the gas 0.56 eV (77%) too low, the 5 splittings on the surface 0.29 eV (31%) too low and the 3 recombinations 0.28 eV (22%) too high. In rev-vdW-DF2, 29 differences between them of over 0.2 eV (0.87 on average) were 58% off, and 86% had the right sign. So rev-vdW-DF2 missed our pass mark (0.2 eV and 25%, with differences under 50% off and 85% right in sign). RPBE met it. Trends between faces are barely tested. No measured case had a halogen, a precursor or a large ligand, or was on Mo or a silicide.", "Against 9 binding energies of H, O and small molecules on Ru, Rh and Ir, derived from measurements, the mean absolute error was 0.33 eV (29% of the mean size) in rev-vdW-DF2, 0.49 (43%) in r²SCAN+rVV10, 0.33 (29%) in optB88-vdW and 0.29 (25%) in RPBE. In rev-vdW-DF2, all of them were too strong. RPBE's error is mostly that of NH₃ and two alkanes, which it binds too weakly or not at all. In rev-vdW-DF2, 7 differences between them of over 0.2 eV (0.61 on average) were 25% off, and 100% had the right sign. So rev-vdW-DF2 missed our pass mark (0.2 eV and 25%, with differences under 50% off and 85% right in sign). Trends between faces are barely tested. No measured case had a halogen, a precursor or a large ligand, or was on Mo or a compound."], "this_network": {"fragments": 60, "steps": {"with a saddle": 85, "with no saddle on their lowest proposed path": 1, "with an estimated top": 1, "dropped, since a fragment of theirs falls apart by itself": 1}, "layers": 15}, "how_steps_are_given": "Each functional's list is the reaction energy and the barrier (electronic, in eV), and log10 of the rate constant per second at 200, 300 and 400 °C. All are for the bare face, and count from reactants that lie apart, so crowding changes them. A rate is the constant times each reactant's coverage, and a landing's is for one site at its dose's pressure. The bonds and the prefactor are rev-vdW-DF2's, and the prefactor goes with the electronic barrier at 300 °C. The lists of fastest steps rank only scissions, chosen transfers and desorption, and not additions or most other reverse steps, which may be faster.", "cycle": {"simulation": "rev-vdW-DF2's at 400 °C", "outcome": "the cycles deposit an excess of the co-reactant's metal, with solid C favoured; the co-reactant by itself, from the clean face, goes on depositing its own metal", "route": "A closed route for one unit of film, which doesn't run at any useful rate. It's pieced together from the commonest steps in any of that simulation's cycles, with a preference for taking up a co-reactant and for ordinary by-products.", "net": {"reaction": "2 Ni(iPr-dad)2(g) + 3 Al(CH3)3(g) → Ni2Al3(s) + 11 CH3CCH(g) + 8 HCN(g) + 39/2 H2(g)", "electronic energy, and free energy at 200, 300 and 400 °C with each gas at 1 bar, in eV": {"rev-vdW-DF2": [38.21, 10.03, 5.25, 0.44], "r²SCAN+rVV10": [41.63, 13.46, 8.67, 3.86], "optB88-vdW": [37.72, 9.54, 4.76, -0.05], "RPBE": [31.96, 3.78, -1.0, -5.82]}, "agreement": "The functionals disagree on the sign at 300 °C, where they differ by up to 9.67 eV, or 197% of its mean size.", "by_other_methods": {"about": "Enthalpy at 298 K, partly from measurement. The gases and the solid's free atoms are in each method, in Gaussians, with rev-vdW-DF2's vibrations. The atoms condense by their elements' measured enthalpies of sublimation (CRC Handbook, 2000), and a compound forms from its elements in rev-vdW-DF2. It has no spin–orbit coupling, whose lowering of a heavy atom would put deposition further downhill. No rate or simulation uses it. Against the tabulated enthalpies of 12 reductions of gaseous halides and oxides by H₂, the mean absolute error was 0.46 eV (20% of the mean size) in ωB97M-V, 0.55 (23%) in ωB97M(2) and 0.35 (15%) in CCSD(T). So ωB97M-V missed our pass mark (0.5 eV and 15%). On the 26 reactions by which the slabs' methods were checked, the mean absolute error was 0.72 eV (21% of the mean size) in ωB97M-V, 0.85 (25%) in ωB97M(2) and 0.32 (9.4%) in CCSD(T). On the 3 that burn ligands, the mean absolute error was 1.68 eV (2.7% of the mean size) in ωB97M-V, 1.68 (2.7%) in ωB97M(2) and 0.32 (2.1%) in CCSD(T) (on the 1 that gave a value). No scored case had Rh or Ir. The double hybrid ωB97M(2) can break down on Ni and Co complexes: it gives 4.0 eV for Ni(CO)4 → Ni + 4 CO, over twice CCSD(T)'s 1.9. No scored case had Co.", "enthalpy_at_25_°C_eV": {"ωB97M-V": 32.14, "ωB97M(2)": 32.07}}}, "doses": [{"dose": "Ni(iPr-dad)2", "sum": "2 Ni(iPr-dad)2(g) + 3 Al* → Ni2Al3(s) + 8 CH3CCH(g) + 2 CH2CC* + 14 H2(g) + C2* + 8 N*", "steps": [{"step": "Ni(iPr-dad)2(g) → Ni(iPr-dad)2*", "times": "2", "rev-vdW-DF2": [-2.54, 0.0, 3.6, 3.6, 3.6], "r²SCAN+rVV10": [-2.68, 0.0, 3.6, 3.6, 3.6], "optB88-vdW": [-2.77, 0.0, 3.6, 3.6, 3.6], "RPBE": [-0.09, 0.0, -2.2, -2.3, -2.2]}, {"step": "Ni(iPr-dad)2* → Ni(iPr-dad)* + CH3CH(CH3)NCHCHNC(CH3)CH3* + H*", "times": "2", "note": "No minimum was found for Ni(CH3CH(CH3)NCHCHNC(CH3)CH3)(iPr-dad)*, whose pieces stand for it.", "rev-vdW-DF2": [-4.28, 1.04, 1.9, 3.7, 4.9], "r²SCAN+rVV10": [-4.31, 1.19, 0.4, 2.4, 3.8], "optB88-vdW": [-4.3, 1.02, 2.2, 3.9, 5.1], "RPBE": [-4.1, 1.03, 2.0, 3.7, 4.9], "bonds_at_the_saddle": "C–H 1.78 Å", "log10_prefactor": 12.8}, {"step": "Ni(iPr-dad)* → Ni* + iPr-dad*", "times": "2", "note": "Its lowest proposed path had no saddle. Any further barrier is the height of a pose on that path over the lowest one.", "rev-vdW-DF2": [-0.15, 7.6, 8.6, 9.2], "r²SCAN+rVV10": [0.03, 0.6, 7.1, 8.1, 8.9], "optB88-vdW": [-0.18, 0.51, 8.1, 8.9, 9.6], "RPBE": [-0.13, 7.6, 8.6, 9.3], "log10_prefactor": 13.4}, {"step": "iPr-dad* → CH3CH(CH3)NCHCH* + CH3CH(CH3)N*", "times": "2", "rev-vdW-DF2": [-1.13, 0.95, 3.9, 5.6, 6.8], "r²SCAN+rVV10": [-1.28, 0.99, 3.4, 5.2, 6.5], "optB88-vdW": [-1.24, 0.86, 4.8, 6.4, 7.5], "RPBE": [-1.36, 0.92, 4.2, 5.8, 7.0], "bonds_at_the_saddle": "N–C 2.10 Å", "log10_prefactor": 13.9}, {"step": "CH3CH(CH3)NCHCHNC(CH3)CH3* → CH3C(CH3)NCHCH* + CH3CH(CH3)N*", "times": "2", "rev-vdW-DF2": [-0.45, 1.16, 1.5, 3.6, 5.0], "r²SCAN+rVV10": [-0.57, 1.23, 0.8, 3.0, 4.5], "optB88-vdW": [-0.51, 1.1, 2.2, 4.1, 5.5], "RPBE": [-0.54, 1.14, 1.8, 3.8, 5.2], "bonds_at_the_saddle": "C–N 2.16 Å", "log10_prefactor": 13.8}, {"step": "CH3CH(CH3)NCHCH* → CH3CH(CH3)N* + C2H2*", "times": "2", "rev-vdW-DF2": [-0.52, 1.29, 0.1, 2.3, 3.9], "r²SCAN+rVV10": [-0.64, 1.26, 0.5, 2.7, 4.2], "optB88-vdW": [-0.6, 1.27, 0.3, 2.5, 4.1], "RPBE": [-0.19, 1.57, -2.8, 0.0, 1.9], "bonds_at_the_saddle": "C–N 2.00 Å", "log10_prefactor": 13.7}, {"step": "CH3C(CH3)NCHCH* → CH3C(CH3)N* + C2H2*", "times": "2", "rev-vdW-DF2": [-0.96, 0.93, 5.4, 7.1, 8.3], "r²SCAN+rVV10": [-1.13, 0.84, 6.4, 7.9, 9.0], "optB88-vdW": [-1.03, 0.85, 6.2, 7.8, 8.9], "RPBE": [-0.82, 0.66, 8.3, 9.4, 10.3], "bonds_at_the_saddle": "C–N 2.31 Å", "log10_prefactor": 15.3}, {"step": "CH3CH(CH3)N* → CH3C(CH3)N* + H*", "times": "6", "rev-vdW-DF2": [0.11, 0.64, 7.5, 8.4, 9.1], "r²SCAN+rVV10": [0.1, 0.74, 6.4, 7.6, 8.4], "optB88-vdW": [0.08, 0.63, 7.6, 8.6, 9.2], "RPBE": [0.19, 0.56, 8.3, 9.1, 9.7], "bonds_at_the_saddle": "C–H 1.60 Å", "log10_prefactor": 14.1}, {"step": "CH3C(CH3)N* → CH3CCH3* + N*", "times": "8", "rev-vdW-DF2": [-0.82, 0.85, 5.6, 7.1, 8.1], "r²SCAN+rVV10": [-0.92, 0.75, 6.6, 7.9, 8.9], "optB88-vdW": [-0.91, 0.75, 6.5, 7.9, 8.8], "RPBE": [-0.93, 0.75, 6.6, 7.9, 8.9], "bonds_at_the_saddle": "C–N 2.47 Å", "log10_prefactor": 14.5}, {"step": "CH3CCH3* → CH3CCH2* + H*", "times": "8", "rev-vdW-DF2": [0.09, 1.07, 3.1, 4.9, 6.1], "r²SCAN+rVV10": [-0.04, 1.1, 2.8, 4.6, 5.9], "optB88-vdW": [0.06, 1.06, 3.2, 5.0, 6.2], "RPBE": [0.32, 1.17, 2.1, 4.0, 5.4], "bonds_at_the_saddle": "C–H 1.75 Å", "log10_prefactor": 14.3}, {"step": "CH3CCH2* → CH3CCH* + H*", "times": "8", "rev-vdW-DF2": [-0.38, 8.3, 9.1, 9.8], "r²SCAN+rVV10": [-0.32, 0.6, 7.8, 8.8, 9.5], "optB88-vdW": [-0.46, 0.53, 8.5, 9.3, 9.9], "RPBE": [-0.36, 0.57, 8.1, 9.0, 9.7], "bonds_at_the_saddle": "C–H 1.75 Å", "log10_prefactor": 14.0}, {"step": "CH3CCH* → CH3CCH(g)", "times": "8", "rev-vdW-DF2": [2.66, 2.66, -10.2, -5.4, -2.0], "r²SCAN+rVV10": [2.8, 2.8, -11.7, -6.6, -3.0], "optB88-vdW": [2.72, 2.72, -10.8, -5.9, -2.4], "RPBE": [1.87, 1.87, -1.8, 1.6, 3.9], "log10_prefactor": 18.0}, {"step": "C2H2* → CHC* + H*", "times": "3", "rev-vdW-DF2": [0.66, 1.6, -2.4, 0.4, 2.4], "r²SCAN+rVV10": [0.63, 1.61, -2.5, 0.3, 2.2], "optB88-vdW": [0.65, 1.6, -2.4, 0.4, 2.3], "RPBE": [0.62, 1.63, -2.7, 0.1, 2.1], "bonds_at_the_saddle": "C–H 1.86 Å", "log10_prefactor": 14.4}, {"step": "CHC* → C2* + H*", "times": "3", "rev-vdW-DF2": [0.35, 1.04, 3.2, 5.0, 6.2], "r²SCAN+rVV10": [0.42, 1.04, 3.2, 4.9, 6.2], "optB88-vdW": [0.23, 0.98, 3.9, 5.5, 6.7], "RPBE": [0.44, 1.13, 2.2, 4.2, 5.5], "bonds_at_the_saddle": "C–H 1.71 Å", "log10_prefactor": 14.1}, {"step": "C2H2* + H* → CH2CH*", "rev-vdW-DF2": [0.34, 0.99, 2.4, 4.3, 5.6], "r²SCAN+rVV10": [0.28, 0.98, 2.5, 4.3, 5.6], "optB88-vdW": [0.43, 1.04, 1.8, 3.8, 5.2], "RPBE": [0.31, 0.97, 2.6, 4.4, 5.7], "bonds_at_the_saddle": "C–H 1.81 Å", "log10_prefactor": 13.0}, {"step": "CH2CH* → CH2* + CH*", "rev-vdW-DF2": [-1.19, 1.16, 2.1, 4.2, 5.7], "r²SCAN+rVV10": [-1.31, 1.07, 3.0, 4.9, 6.3], "optB88-vdW": [-1.26, 1.09, 2.9, 4.8, 6.2], "RPBE": [-1.32, 1.07, 3.0, 5.0, 6.3], "bonds_at_the_saddle": "C–C 2.40 Å", "log10_prefactor": 14.4}, {"step": "CH* + H* → CH2*", "rev-vdW-DF2": [0.58, 1.8, -5.9, -2.6, -0.2], "r²SCAN+rVV10": [0.78, 1.95, -7.5, -3.9, -1.3], "optB88-vdW": [0.6, 1.87, -6.7, -3.2, -0.8], "RPBE": [0.43, 1.81, -6.0, -2.7, -0.3], "bonds_at_the_saddle": "C–H 1.60 Å", "log10_prefactor": 13.3}, {"step": "C2* + CH2* → CH2CC*", "times": "2", "rev-vdW-DF2": [-0.25, 1.01, 1.9, 3.8, 5.1], "r²SCAN+rVV10": [-0.35, 0.95, 2.5, 4.3, 5.6], "optB88-vdW": [-0.14, 1.08, 1.1, 3.1, 4.5], "RPBE": [-0.21, 1.06, 1.3, 3.3, 4.7], "bonds_at_the_saddle": "C–C 2.08 Å", "log10_prefactor": 12.7}, {"step": "2 H* → H2*", "times": "14", "rev-vdW-DF2": [0.8, 1.05, 2.4, 4.2, 5.6], "r²SCAN+rVV10": [0.92, 1.19, 0.9, 3.0, 4.5], "optB88-vdW": [0.87, 1.13, 1.5, 3.5, 5.0], "RPBE": [0.73, 1.05, 2.3, 4.2, 5.6], "bonds_at_the_saddle": "H–H 0.92 Å", "log10_prefactor": 13.4}, {"step": "H2* → H2(g)", "times": "14", "rev-vdW-DF2": [0.05, 0.05, 11.5, 11.4, 11.3], "r²SCAN+rVV10": [0.05, 0.05, 11.5, 11.4, 11.3], "optB88-vdW": [0.06, 0.06, 11.3, 11.3, 11.2], "RPBE": [-0.01, 0.0, 12.1, 11.9, 11.8], "log10_prefactor": 11.8}, {"step": "Ni* → Ni(s)", "times": "2", "reaction_energy_eV": {"rev-vdW-DF2": 0.06, "r²SCAN+rVV10": -0.2, "optB88-vdW": 0.13, "RPBE": 0.2}}, {"step": "3/4 Ni(s) + Al* → 1/4 Ni3Al4(s)", "times": "8/3", "reaction_energy_eV": {"rev-vdW-DF2": -1.03, "r²SCAN+rVV10": -1.13, "optB88-vdW": -0.97, "RPBE": -0.96}}, {"step": "2 Ni3Al4(s) + Al* → 3 Ni2Al3(s)", "times": "1/3", "reaction_energy_eV": {"rev-vdW-DF2": -0.41, "r²SCAN+rVV10": -0.43, "optB88-vdW": -0.48, "RPBE": -0.31}}]}, {"dose": "Al(CH3)3", "sum": "3 Al(CH3)3(g) + 2 CH2CC* + C2* + 8 N* → 3 Al* + 3 CH3CCH(g) + 8 HCN(g) + 11/2 H2(g)", "steps": [{"step": "Al(CH3)3(g) → Al(CH3)3*", "times": "3", "rev-vdW-DF2": [-1.17, 0.0, 5.0, 4.9, 4.9], "r²SCAN+rVV10": [-1.32, 0.0, 5.0, 4.9, 4.9], "optB88-vdW": [-1.18, 0.0, 5.0, 4.9, 4.9], "RPBE": [-0.38, 0.0, 3.7, 3.2, 2.9]}, {"step": "Al(CH3)3* → Al(CH3)2* + CH3*", "times": "3", "rev-vdW-DF2": [-0.58, 0.0, 12.8, 12.7, 12.7], "r²SCAN+rVV10": [-0.64, 0.02, 12.5, 12.5, 12.5], "optB88-vdW": [-0.58, 0.0, 12.8, 12.8, 12.8], "RPBE": [-0.65, 0.0, 12.9, 12.8, 12.8], "bonds_at_the_saddle": "Al–C 2.43 Å", "log10_prefactor": 12.7}, {"step": "Al(CH3)2* → Al(CH3)* + CH3*", "times": "3", "rev-vdW-DF2": [-0.64, 0.01, 12.8, 12.8, 12.8], "r²SCAN+rVV10": [-0.61, 0.06, 12.3, 12.4, 12.5], "optB88-vdW": [-0.7, 0.0, 12.9, 12.9, 12.9], "RPBE": [-0.75, 0.0, 12.8, 12.8, 12.9], "bonds_at_the_saddle": "Al–C 2.41 Å", "log10_prefactor": 12.9}, {"step": "Al(CH3)* → Al* + CH3*", "times": "3", "rev-vdW-DF2": [-0.22, 0.72, 4.6, 5.9, 6.8], "r²SCAN+rVV10": [-0.18, 0.81, 3.6, 5.1, 6.1], "optB88-vdW": [-0.22, 0.76, 4.2, 5.5, 6.5], "RPBE": [-0.11, 0.93, 2.4, 4.0, 5.2], "bonds_at_the_saddle": "Al–C 2.46 Å", "log10_prefactor": 12.2}, {"step": "CH3* → CH2* + H*", "times": "9", "rev-vdW-DF2": [-0.02, 1.44, -1.7, 0.7, 2.4], "r²SCAN+rVV10": [0.0, 1.56, -2.9, -0.3, 1.5], "optB88-vdW": [-0.07, 1.49, -2.2, 0.3, 2.1], "RPBE": [0.02, 1.5, -2.4, 0.2, 1.9], "bonds_at_the_saddle": "C–H 1.63 Å", "log10_prefactor": 13.4}, {"step": "C2* + CH2* → CH2CC*", "values": "as above"}, {"step": "CH2* + N* → CH2N*", "times": "8", "rev-vdW-DF2": [1.19, 2.28, -10.5, -6.3, -3.3], "r²SCAN+rVV10": [1.33, 2.3, -10.7, -6.5, -3.5], "optB88-vdW": [1.28, 2.27, -10.4, -6.2, -3.3], "RPBE": [1.25, 2.3, -10.7, -6.5, -3.5], "bonds_at_the_saddle": "C–N 2.39 Å", "log10_prefactor": 13.8}, {"step": "CH2N* → HCN* + H*", "times": "8", "rev-vdW-DF2": [0.16, 1.25, 1.2, 3.3, 4.8], "r²SCAN+rVV10": [0.2, 1.31, 0.7, 2.9, 4.4], "optB88-vdW": [0.07, 1.22, 1.6, 3.6, 5.1], "RPBE": [0.24, 1.31, 0.6, 2.8, 4.4], "bonds_at_the_saddle": "C–H 1.92 Å", "log10_prefactor": 14.4}, {"step": "CH2CC* + H* → CH2CCH*", "times": "3", "rev-vdW-DF2": [-0.5, 1.06, 2.1, 4.1, 5.4], "r²SCAN+rVV10": [-0.51, 1.11, 1.6, 3.6, 5.1], "optB88-vdW": [-0.44, 1.11, 1.6, 3.7, 5.1], "RPBE": [-0.54, 1.08, 1.9, 3.9, 5.3], "bonds_at_the_saddle": "C–H 1.98 Å", "log10_prefactor": 13.4}, {"step": "CH2CCH* + H* → CH3CCH*", "times": "3", "rev-vdW-DF2": [0.08, 1.21, 0.2, 2.4, 4.0], "r²SCAN+rVV10": [0.2, 1.3, -0.8, 1.6, 3.3], "optB88-vdW": [0.1, 1.27, -0.4, 1.9, 3.5], "RPBE": [0.04, 1.26, -0.3, 2.0, 3.6], "bonds_at_the_saddle": "C–H 1.63 Å", "log10_prefactor": 13.0}, {"step": "CH3CCH* → CH3CCH(g)", "times": "3", "values": "as above"}, {"step": "HCN* → HCN(g)", "times": "8", "rev-vdW-DF2": [2.47, 2.47, -8.6, -4.1, -0.9], "r²SCAN+rVV10": [2.66, 2.66, -10.7, -5.8, -2.4], "optB88-vdW": [2.54, 2.54, -9.4, -4.7, -1.5], "RPBE": [1.73, 1.73, -0.8, 2.4, 4.6], "log10_prefactor": 17.6}, {"step": "2 H* → H2*", "times": "11/2", "values": "as above"}, {"step": "H2* → H2(g)", "times": "11/2", "values": "as above"}]}]}, "competing_reactions": {"fastest_steps_of_each_reactant_and_ligand": {"Ni(iPr-dad)2*": [{"step": "Ni(iPr-dad)2* → Ni(iPr-dad)* + CH3CH(CH3)NCHCHNC(CH3)CH3* + H*", "values": "as above"}, {"step": "Ni(iPr-dad)2* → Ni(iPr-dad)* + iPr-dad*", "note": "Its top isn't a converged saddle, but is held where a learned potential's was.", "rev-vdW-DF2": [-4.15, 0.5, 2.6, 4.0], "r²SCAN+rVV10": [-4.18, 0.95, 2.4, 4.1, 5.3], "optB88-vdW": [-4.09, 1.1, 0.8, 2.8, 4.2], "RPBE": [-4.11, 0.54, 6.8, 7.7, 8.4], "log10_prefactor": 12.5}, {"step": "Ni(iPr-dad)2* → Ni(iPr-dad)2(g)", "rev-vdW-DF2": [2.54, 2.54, -7.3, -2.6, 0.6], "r²SCAN+rVV10": [2.68, 2.68, -8.8, -3.9, -0.5], "optB88-vdW": [2.77, 2.77, -9.7, -4.6, -1.1], "RPBE": [0.09, 0.09, 13.0, 13.1, 13.1], "log10_prefactor": 19.7}], "Al(CH3)3*": [{"step": "Al(CH3)3* → Al(CH3)2* + CH3*", "values": "as above"}, {"step": "Al(CH3)3* → Al(CH3)3(g)", "rev-vdW-DF2": [1.17, 1.17, 5.8, 7.8, 9.2], "r²SCAN+rVV10": [1.32, 1.32, 4.2, 6.5, 8.1], "optB88-vdW": [1.18, 1.18, 5.7, 7.8, 9.2], "RPBE": [0.38, 0.38, 13.0, 13.1, 13.1], "log10_prefactor": 18.1}], "iPr-dad*": [{"step": "iPr-dad* → CH3CH(CH3)NCHCH* + CH3CH(CH3)N*", "values": "as above"}, {"step": "iPr-dad* → CH3CH(CH3)NCHCHNC(CH3)CH3* + H*", "rev-vdW-DF2": [-0.14, 1.03, 3.8, 5.5, 6.7], "r²SCAN+rVV10": [-0.13, 1.02, 3.9, 5.6, 6.8], "optB88-vdW": [-0.21, 0.99, 4.2, 5.8, 7.0], "RPBE": [0.0, 0.89, 5.3, 6.7, 7.8], "bonds_at_the_saddle": "C–H 1.75 Å", "log10_prefactor": 14.6}, {"step": "iPr-dad* → iPr-dad(g)", "rev-vdW-DF2": [3.81, 3.81, -20.0, -13.0, -8.2], "r²SCAN+rVV10": [3.98, 3.98, -21.8, -14.6, -9.5], "optB88-vdW": [3.93, 3.93, -21.3, -14.1, -9.1], "RPBE": [1.91, 1.91, 0.2, 3.6, 6.0], "log10_prefactor": 20.4}], "CH3*": [{"step": "CH3* → CH2* + H*", "values": "as above"}, {"step": "CH3* → CH3(g)", "rev-vdW-DF2": [2.63, 2.63, -11.2, -6.5, -3.3], "r²SCAN+rVV10": [2.53, 2.53, -10.2, -5.7, -2.6], "optB88-vdW": [2.64, 2.64, -11.3, -6.7, -3.4], "RPBE": [2.27, 2.27, -7.3, -3.3, -0.6], "log10_prefactor": 16.6}]}, "the_precursor_alone": {"about": "One dose and purge of the precursor on the clean face at 400 °C, in rev-vdW-DF2's simulation.", "gases_given_off_less_taken_up_per_nm2": {"H2(g)": 5.2, "C2H2(g)": 0.51, "Ni(iPr-dad)2(g)": -0.46}, "left_on_each_nm2": {"N*": 1.8, "CH2CC*": 1.4, "C2*": 0.83, "CH*": 0.37, "Al*": 0.27, "C*": 0.064}, "one_of_its_routes": "Ni2Al3(s) + Ni(iPr-dad)2(g) → 3 NiAl(s) + 2 C2H2(g) + 4 CH2CC* + 10 H2(g) + 4 N*", "steps": [{"step": "Ni(iPr-dad)2(g) → Ni(iPr-dad)2*", "values": "as above"}, {"step": "Ni(iPr-dad)2* → Ni(iPr-dad)* + CH3CH(CH3)NCHCHNC(CH3)CH3* + H*", "values": "as above"}, {"step": "Ni(iPr-dad)* → Ni* + iPr-dad*", "values": "as above"}, {"step": "iPr-dad* → CH3CH(CH3)NCHCHNC(CH3)CH3* + H*", "values": "as above"}, {"step": "CH3CH(CH3)NCHCHNC(CH3)CH3* → CH3C(CH3)NCHCH* + CH3CH(CH3)N*", "times": "2", "values": "as above"}, {"step": "CH3C(CH3)NCHCH* → CH3C(CH3)N* + C2H2*", "times": "2", "values": "as above"}, {"step": "CH3CH(CH3)N* → CH3C(CH3)N* + H*", "times": "2", "values": "as above"}, {"step": "CH3C(CH3)N* → CH3CCH3* + N*", "times": "4", "values": "as above"}, {"step": "CH3CCH3* → CH3CCH2* + H*", "times": "4", "values": "as above"}, {"step": "CH3CCH2* → CH3CCH* + H*", "times": "4", "values": "as above"}, {"step": "CH3CCH* → CH2CCH* + H*", "times": "4", "rev-vdW-DF2": [-0.08, 1.13, 2.1, 4.0, 5.3], "r²SCAN+rVV10": [-0.2, 1.1, 2.4, 4.2, 5.5], "optB88-vdW": [-0.1, 1.16, 1.7, 3.7, 5.0], "RPBE": [-0.04, 1.22, 1.2, 3.2, 4.6], "bonds_at_the_saddle": "C–H 1.63 Å", "log10_prefactor": 13.9}, {"step": "CH2CCH* → CH2CC* + H*", "times": "4", "rev-vdW-DF2": [0.5, 1.57, -1.8, 0.9, 2.8], "r²SCAN+rVV10": [0.51, 1.62, -2.3, 0.5, 2.4], "optB88-vdW": [0.44, 1.55, -1.6, 1.1, 3.0], "RPBE": [0.54, 1.62, -2.3, 0.5, 2.4], "bonds_at_the_saddle": "C–H 1.98 Å", "log10_prefactor": 14.7}, {"step": "C2H2* → C2H2(g)", "times": "2", "rev-vdW-DF2": [2.91, 2.91, -13.5, -8.2, -4.4], "r²SCAN+rVV10": [3.1, 3.1, -15.5, -9.8, -5.8], "optB88-vdW": [2.95, 2.95, -13.9, -8.5, -4.7], "RPBE": [2.28, 2.28, -6.8, -2.7, 0.2], "log10_prefactor": 17.4}, {"step": "2 H* → H2*", "times": "10", "values": "as above"}, {"step": "H2* → H2(g)", "times": "10", "values": "as above"}, {"step": "Ni* → Ni(s)", "values": "as above"}, {"step": "Ni2Al3(s) → 2 NiAl(s) + Al*", "times": "3/2", "reaction_energy_eV": {"rev-vdW-DF2": 0.41, "r²SCAN+rVV10": 0.47, "optB88-vdW": 0.44, "RPBE": 0.33}}, {"step": "2/3 Ni(s) + Al* → 1/3 Ni2Al3(s)", "times": "3/2", "reaction_energy_eV": {"rev-vdW-DF2": -0.96, "r²SCAN+rVV10": -1.05, "optB88-vdW": -0.91, "RPBE": -0.89}}]}, "by_thermodynamics": {"about": "Each reactant's most favourable overall reaction by itself or with the film, whatever its rate, among the calculated solids and this network's gases, by rev-vdW-DF2's free energy at 300 °C.", "Ni(iPr-dad)2": {"reaction": "5 Ni2Al3(s) + Ni(iPr-dad)2(g) → 11 NiAl(s) + 4 AlN(s) + 8 C(s) + 8 CH4(g)", "electronic energy, and free energy at 200, 300 and 400 °C with each gas at 1 bar, in eV": {"rev-vdW-DF2": [-15.77, -20.77, -21.67, -22.53], "r²SCAN+rVV10": [-17.01, -22.01, -22.91, -23.77], "optB88-vdW": [-16.17, -21.17, -22.06, -22.93], "RPBE": [-14.79, -19.79, -20.68, -21.55]}, "agreement": "The functionals agree on the sign at 300 °C, where they differ by up to 2.23 eV, or 10% of its mean size."}, "Al(CH3)3": {"reaction": "Al(CH3)3(g) → 1/4 Al4C3(s) + 9/4 CH4(g)", "electronic energy, and free energy at 200, 300 and 400 °C with each gas at 1 bar, in eV": {"rev-vdW-DF2": [-1.58, -1.92, -1.98, -2.05], "r²SCAN+rVV10": [-1.71, -2.04, -2.11, -2.17], "optB88-vdW": [-1.54, -1.87, -1.94, -2.01], "RPBE": [-1.28, -1.62, -1.69, -1.75]}, "agreement": "The functionals agree on the sign at 300 °C, where they differ by up to 0.42 eV, or 22% of its mean size."}}, "decomposition_in_the_gas": {"method": "Single points in Gaussian bases in our DFT code, on PBE0-D3(BJ) structures, for the single steps that a search with the learned potential OrbMol-v2 found likeliest. Saddles have transition-state theory's rates, and bonds that break without one a ceiling, from rejoining at every collision. The rates are for 10 Pa of the vapour in 100 Pa of N2, and are forward ones alone, so less is lost where the products rejoin. Surfaces, chains and routes of several steps aren't counted, and can be far faster. Against 5 measured rates of silanes' and aluminium alkyls' eliminations at high pressure, the rates were off by a mean factor of 18.1 in ωB97M-V, 19.8 in PBE0-D3(BJ) and 86.0 in r²SCAN-D4. As free-energy barriers, in ωB97M-V, 8 differences between them of over 0.2 eV (0.68 on average) were 29% off, and 100% had the right sign. So ωB97M-V missed our pass mark (tenfold, with differences under 50% off and 85% right in sign). No transition metal's rate was checked, nor the slowing at low pressure. These rates aren't in the simulation.", "Ni(iPr-dad)2": {"fastest_at_400_°C": "Ni(iPr-dad)2 → Ni(iPr-dad) + iPr-dad", "doubts": ["Some of these results are doubtful; see the notes after them."], "log10 of a ceiling on the calculated channels' forward rate per second at 200, 300 and 400 °C": {"ωB97M-V": [-4.8, -0.2, 3.0], "PBE0-D3(BJ)": [-4.6, -0.4, 2.6], "r²SCAN-D4": [-3.1, 0.8, 3.5], "ωB97M(2)": [-3.0, 1.3, 4.3]}, "notes_on_the_results": {"doubts": ["The fastest channel, Ni(iPr-dad)2 → Ni(iPr-dad) + iPr-dad, needs a change of spin, so its real rate may be lower by many powers of ten."]}}, "Al(CH3)3": {"fastest_at_400_°C": "Al(CH3)3 → Al(CH3)2 + CH3", "log10 of a ceiling on the calculated channels' forward rate per second at 200, 300 and 400 °C": {"ωB97M-V": [-21.6, -14.8, -9.9], "PBE0-D3(BJ)": [-18.9, -12.6, -8.1], "r²SCAN-D4": [-17.6, -11.4, -7.1], "ωB97M(2)": [-21.1, -14.3, -9.6], "CCSD(T)": [-20.3, -13.7, -9.0]}}}}, "simulated_growth": {"about": "Simulated every 25 °C. Growth is the metal's atoms a nm² in the last cycle, and counts from 0.15. It's unlimited, as in chemical vapour deposition, if it's over 30 or if a dose of the precursor by itself still deposits over a quarter as much after 200 to 1,900 s of it, on the shared steps, which lack any traps or routes that this cycle's add. That deposit may then still be changing, by tenfold or more. What one reactant deposits otherwise is named at about that share, and etching is a net loss of the metal. Such rates assume an endless supply of gas. Self-limited growth needn't be saturated, since the cycle may clear the residues that stop a reactant by itself. A window is where growth is self-limited, the metal's share of the deposit is within 9 at.% of the film's, the precursor doesn't go on depositing with its residues, and no foreign solid is named. One is named only if it's favoured at the end of every dose (in unlimited growth, of the precursor's), among the elements and the incomplete set of compounds, nearly all binary, that were calculated. The face also has to hold over one atom a nm² of each of its foreign elements, even if only in whole ligands, so a solid may be favoured within a window too. Of several, the one that gains most for each of its atoms is named, though another may be more stable. All four functionals put every checked deposition from a halide, a carbonyl or RuO4 too far uphill, by about half of its enthalpy's mean size, so a lack of growth, or etching, may be false even where they agree.", "doubt": "As the precursor lands, a ligand already lets go of much of its hold on the metal, so its binding includes that, and its first barriers aren't those of the whole molecule. Whether a search finds such a form is partly chance, and can make similar precursors' binding differ by over 2 eV. The precursor's carbon has no sink in the model's main runs, so any that stays shuts the face, and limits the growth by assumption. A lack of deposition by the precursor alone, or a window's upper end, is therefore no sign that it's stable. In the other limit, if its carbon can also become graphite with no barrier, which may be too easy, the precursor alone still stops up to 650 °C in rev-vdW-DF2. Other residues, or fragments that don't reach bare C, can still shut the face, so that is no sign of stability either. In rev-vdW-DF2 at 100 to 200 °C a dose converts or removes nearly all of the main solid in the one layer within reach, so with a deeper reach it might go on. Near or below the simulated amounts of C*, DFT's layers rebuild the face or react, so their saturation is unsure, and a real face may go on reacting.", "rev-vdW-DF2": {"outcomes": {"50 to 75 °C": "no growth of Ni2Al3", "100 to 125 °C": "no growth of Ni2Al3, with solid AlN favoured; a dose converts or removes nearly all of the main solid within reach, so the amounts may depend on that assumed depth", "150 to 200 °C": "no growth of Ni2Al3, with solid C favoured; a dose converts or removes nearly all of the main solid within reach, so the amounts may depend on that assumed depth", "225 to 325 °C": "no growth of Ni2Al3, with solid C favoured", "350 °C": "no growth of Ni2Al3, with solid C favoured; the co-reactant by itself, from the clean face, goes on depositing its own metal", "375 to 650 °C": "the cycles deposit an excess of the co-reactant's metal, with solid C favoured; the co-reactant by itself, from the clean face, goes on depositing its own metal"}, "°C": [100, 150, 200, 250, 300, 350, 400], "Ni in a cycle": [0, 0, 0, 0, 0, 0, 0], "Al in a cycle": [0, 0, 0, 0, 0.024, 0.38, 3.7], "Ni from the precursor alone, with no sink for its carbon": [0, 0, 0, 0, 0, 0, 0], "Ni from the precursor alone, if its residues can form solids, and its carbon graphite, with no barrier": [0, 0, 0, 0, 0, 0, 0], "atoms from Al(CH3)3 alone, in one dose after a long exposure of the clean face": [0, 0, 0, 0, 0.025, 0.36, 3.6], "still_changing_in_the_last_cycle": "250 and 325 °C", "C left in broken ligands by its first dose": [10, 10, 9.5, 8.2, 7.0, 6.7, 6.3], "at_350_°C_where_the_cycles_give_no_growth": {"left_on_each_nm2": {"Al*": 12, "C*": 8.1, "Al(CH3)*": 6.0, "N*": 2.1}}}, "r²SCAN+rVV10": {"outcomes": {"50 °C": "no growth of Ni2Al3", "75 to 150 °C": "no growth of Ni2Al3, with solid AlN favoured", "175 °C": "no growth of Ni2Al3, with solid AlN favoured; a dose converts or removes nearly all of the main solid within reach, so the amounts may depend on that assumed depth", "200 °C": "no growth of Ni2Al3, with solid C favoured", "225 to 250 °C": "no growth of Ni2Al3, with solid AlN favoured", "275 to 300 °C": "no growth of Ni2Al3, with solid C favoured; the co-reactant by itself, from the clean face, goes on depositing its own metal", "325 to 650 °C": "the cycles deposit an excess of the co-reactant's metal, with solid C favoured; the co-reactant by itself, from the clean face, goes on depositing its own metal"}, "°C": [100, 150, 200, 250, 300, 350, 400], "Ni in a cycle": [0, 0, 0, 0, 0, 0, 0], "Al in a cycle": [0, 0, 0, 0.046, 0.77, 8.7, 69], "Ni from the precursor alone, with no sink for its carbon": [0, 0, 0, 0, 0, 0, 0], "Ni from the precursor alone, if its residues can form solids, and its carbon graphite, with no barrier": [0, 0, 0, 0, 0, 0, 0], "atoms from Al(CH3)3 alone, in one dose after a long exposure of the clean face": [0, 0, 0, 0.041, 0.77, 8.7, 69], "C left in broken ligands by its first dose": [11, 11, 9.7, 9.1, 7.3, 6.6, 6.0], "at_300_°C_where_the_cycles_give_no_growth": {"left_on_each_nm2": {"Al*": 6.3, "Al(CH3)*": 5.7, "CH*": 2.7, "N*": 2.3}}}, "optB88-vdW": {"outcomes": {"50 °C": "no growth of Ni2Al3", "75 to 100 °C": "no growth of Ni2Al3, with solid AlN favoured", "125 to 150 °C": "no growth of Ni2Al3, with solid AlN favoured; a dose converts or removes nearly all of the main solid within reach, so the amounts may depend on that assumed depth", "175 to 200 °C": "no growth of Ni2Al3, with solid C favoured; a dose converts or removes nearly all of the main solid within reach, so the amounts may depend on that assumed depth", "225 to 325 °C": "no growth of Ni2Al3, with solid C favoured", "350 to 375 °C": "no growth of Ni2Al3, with solid C favoured; the co-reactant by itself, from the clean face, goes on depositing its own metal", "400 to 650 °C": "the cycles deposit an excess of the co-reactant's metal, with solid C favoured; the co-reactant by itself, from the clean face, goes on depositing its own metal"}, "°C": [100, 150, 200, 250, 300, 350, 400], "Ni in a cycle": [0, 0, 0, 0, 0, 0, 0], "Al in a cycle": [0, 0, 0, 0, 0.0075, 0.28, 2.8], "Ni from the precursor alone, with no sink for its carbon": [0, 0, 0, 0, 0, 0, 0], "Ni from the precursor alone, if its residues can form solids, and its carbon graphite, with no barrier": [0, 0, 0, 0, 0, 0, 0], "atoms from Al(CH3)3 alone, in one dose after a long exposure of the clean face": [0, 0, 0, 0, 0.0094, 0.3, 2.8], "still_changing_in_the_last_cycle": "325 °C", "C left in broken ligands by its first dose": [11, 11, 10, 9.4, 7.6, 7.0, 6.3], "at_375_°C_where_the_cycles_give_no_growth": {"left_on_each_nm2": {"Al*": 9.2, "C*": 7.7, "Al(CH3)*": 6.3, "N*": 2.2}}}, "RPBE": {"outcomes": {"50 to 150 °C": "no growth of Ni2Al3", "175 to 275 °C": "no growth of Ni2Al3, with solid C favoured", "300 °C": "no growth of Ni2Al3, with solid C favoured; the co-reactant by itself, from the clean face, goes on depositing its own metal", "325 to 650 °C": "the cycles deposit an excess of the co-reactant's metal, with solid C favoured; the co-reactant by itself, from the clean face, goes on depositing its own metal"}, "°C": [100, 150, 200, 250, 300, 350, 400], "Ni in a cycle": [0, 0, 0, 0, 0, 0, 0], "Al in a cycle": [0, 0, 0, 0.017, 0.36, 3.6, 20], "Ni from the precursor alone, with no sink for its carbon": [0, 0, 0, 0, 0, 0, 0], "Ni from the precursor alone, if its residues can form solids, and its carbon graphite, with no barrier": [0, 0, 0, 0, 0, 0, 0], "atoms from Al(CH3)3 alone, in one dose after a long exposure of the clean face": [0, 0, 0, 0.0091, 0.32, 3.3, 20], "still_changing_in_the_last_cycle": "275 °C", "C left in broken ligands by its first dose": [0, 0, 0, 0, 0, 0, 0], "at_300_°C_where_the_cycles_give_no_growth": {"left_on_each_nm2": {"Al*": 11, "CH*": 3.9, "Al(CH3)*": 3.4, "C*": 0.66}}}, "rev-vdW-DF2, if every adsorbate crowds every other": {"50 °C": "no growth of Ni2Al3", "75 to 275 °C": "no growth of Ni2Al3, with solid AlN favoured", "300 to 350 °C": "no growth of Ni2Al3, with solid C favoured", "375 to 400 °C": "no growth of Ni2Al3, with solid C favoured; the co-reactant by itself, from the clean face, goes on depositing its own metal", "425 to 650 °C": "the cycles deposit an excess of the co-reactant's metal, with solid C favoured; the co-reactant by itself, from the clean face, goes on depositing its own metal"}}, "one_simulated_cycle": {"about": "Cycle 100 of rev-vdW-DF2's simulation at 400 °C, on each nm². Only the largest amounts are given.", "doses": [{"dose": "Ni(iPr-dad)2", "gases_given_off_less_taken_up": {"Al(CH3)3(g)": 0.41, "CH3(g)": 0.042}, "left_after_its_purge": {"Al*": 12, "C*": 7.8, "N*": 1.8, "Al(CH3)*": 1.6, "CH2CC*": 0.31}, "change_in_solids": {"Al(s)": 0.87}}, {"dose": "Al(CH3)3", "gases_given_off_less_taken_up": {"CH3(g)": 11, "Al(CH3)3(g)": -4.1, "H2(g)": 0.032, "CH3CCH(g)": 0.013}, "left_after_its_purge": {"Al*": 12, "C*": 7.8, "Al(CH3)*": 2.9, "N*": 1.8, "CH2CC*": 0.31}, "change_in_solids": {"Al(s)": 2.8}}]}, "simulated_window_up_to_400_°C": {"rev-vdW-DF2": "none", "r²SCAN+rVV10": "none", "optB88-vdW": "none", "RPBE": "none", "agreement": "No functional has one.", "rev-vdW-DF2, if every adsorbate crowds every other": "none"}}